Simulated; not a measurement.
{"formula": "Nb2Rh2GaSb", "space_group": "I-42d", "property": "electric field gradients and quadrupole couplings", "method": {"name": "r²SCAN", "program": "dft", "known_error": "In our tests on 74 crystals, 83 quadrupole couplings of various elements lay typically 10% from the measured ones, and within 25% four times in five, though small ones can be far off."}, "notes": ["The gradients are for atoms at rest. Vzz is the tensor's principal value of largest size. A coupling is the size of eQVzz/h, for the isotope's tabulated quadrupole moment Q (Stone, IAEA, INDC(NDS)-0833, 2021).", "Spin–orbit coupling is left out, which can move the gradients at and beside Sb. In our tests it moved some heavy elements' by next to nothing, and Bi's in Bi₂Se₃ by over half.", "The remaining notes are on the crystal's structure and ground state.", "In an intermetallic compound, boride, carbide or silicide of a transition metal, the gap in r²SCAN can be too wide as well as too narrow."], "caution": "Some of these results are doubtful; see the notes after them.", "structure": {"cell": {"a": 6.069, "c": 12.111}, "sites": [["Nb", "8c", 0, 0, 0.2441], ["Rh", "8d", 0.2461, 0.25, 0.125], ["Ga", "4a", 0, 0, 0], ["Sb", "4b", 0, 0, 0.5]], "relaxed_in": "r²SCAN", "starting_structure": "a calculated one from the Open Quantum Materials Database"}, "values": {"sites": {"Nb": {"Vzz_1e21_V_per_m2": -2.25, "asymmetry": 0.98, "isotope": "93Nb", "quadrupole_coupling_size_MHz": 17.4, "highest_NQR_line_MHz": 2.66}, "Rh": {"Vzz_1e21_V_per_m2": -4.53, "asymmetry": 0.98}, "Ga": {"Vzz_1e21_V_per_m2": -0.98, "asymmetry": 0.0, "isotope": "69Ga", "quadrupole_coupling_size_MHz": 4.06, "highest_NQR_line_MHz": 2.03}, "Sb": {"Vzz_1e21_V_per_m2": 1.72, "asymmetry": 0.0, "Vzz_axis": "along c", "isotope": "121Sb", "quadrupole_coupling_size_MHz": 22.6, "highest_NQR_line_MHz": 6.78}}}, "ground_state": {"method": "r²SCAN", "program": "dft", "energy_above_hull_meV_per_atom": 3, "magnetic_order": "none"}, "notes_on_the_results": {"notes": ["By Löwdin's projections, Sb's p orbital along the axis of Vzz holds 1.18 electrons, and the two across it 1.18 each on average. These counts move charge from anions to cations, so they compare only between sites with like neighbours, and to about 0.03 electron. In our tests an imbalance of under 0.2 electron followed the gradient poorly.", "Where the asymmetry is near 1, Vzz's sign and axis say little."]}, "run_times": {"this_property": ["r²SCAN single point with electric field gradients (12 atoms, 200 k-points): 19 s on 4 vCPUs (AMD EPYC).", "r²SCAN single point (12 atoms, 200 k-points): 27 s on 4 vCPUs (AMD EPYC).", "Together these used 3.1 vCPU-minutes."]}}